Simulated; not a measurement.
{"material": "amorphous Al₈₅La₁₀Ba₅ oxide", "family": "amorphous high-κ oxides", "design": {"base": "Al", "second": "La", "second_percent": 10, "third": "Ba", "third_percent": 5, "fourth": null, "fourth_percent": 0, "nitrogen": 0}, "nominal_atomic_percent": {"Al": 34.34, "Ba": 2.02, "La": 4.04, "O": 59.6}, "method": "The learned potential PET-MAD-S 1.6 cooled 6 melts of about 99 atoms (starting temperature 3000 to 3600 K) at 65 to 80 K/ps, with its pressure corrected to DFT's, to 45% of their starting temperature, and then to 300 K in a few ps. r²SCAN+rVV10 then relaxed each glass's atoms and volume at 0 K. Springs kept the hot anions from pairing. So fast a quench leaves more disorder than a real glass has, and the composition may really crystallise or unmix. VASP then calculated the cells in r²SCAN+rVV10 at one k-point, without spin. A cell counts as relaxed if no force is over 0.15 eV/Å. A learned potential proposes how the ions follow a strain or a field, and directions in which it slides are pinned. That can leave one cell's modulus a fifth too high. The moduli are Voigt's averages, an upper bound. Neighbours are counted within 1.32 times the cation's usual distance to its three nearest anions, and their means are over the cations. The mean bond length averages each kind of bond's median. The formation energy is from the elements' crystals and molecules, whose runs had their own cutoff and k-meshes, with no correction. ε∞ and the Born charges are plain r²SCAN's. The spectrum is VASP's r²SCAN+U, with a U of 3 eV on La's 4f shell, in Dudarev's form. It is of independent electrons on a 2×2×2 mesh, with the empty bands raised by HSE06's shift from r²SCAN+U's levels. Tauc's line is fitted where α is 30,000 to 200,000 per cm, and no gap is given where it ends well below the cells' lowest transitions. The index is at 633 nm, from ε∞ in a finite field, with that spectrum's dispersion.", "check_against_measurements": {"summary": "Against measurements on dense films and bulk glasses of oxides and oxynitrides, this method's mean error, and its root-mean-square error in a change, were: density 1% low and 5% (45 cases); Young's modulus 18% low and 21% (29 cases); index 1% high and 3% (34 cases); dielectric constant κ 3% low and 37% (76 cases); Tauc gap 13% low and 23% (31 cases, and 1 with no value). Over amorphous materials of all sorts, they were 1% high and 2% for 50 bond lengths, and 1% high and 13% for 53 coordination numbers. No formation energy or thermal conductivity was compared. Those cases had no U on La, so the Tauc gap and the index with it haven't been compared with measurements.", "properties": {"density": {"bar": "met", "least_change_taken_as_resolved": "12%"}, "Young's modulus": {"bar": "missed, with an error in a change of 21% (23% among films), against a bar of 11% and 64% for predicting no change", "least_change_taken_as_resolved": "26%"}, "refractive index": {"bar": "missed, with an error in a change of 4.1% among films, against a bar of 3.5% and 19% for predicting no change", "least_change_taken_as_resolved": "7%"}, "dielectric constant κ": {"bar": "missed, with an error in a change of 37% (45% among films), against a bar of 15% and 90% for predicting no change", "least_change_taken_as_resolved": "57%"}, "Tauc gap": {"bar": "missed, with an error in a change of 23%, against a bar of 9% and 39% for predicting no change", "least_change_taken_as_resolved": "26%"}, "mean bond length": {"bar": "missed, with an error in a change of 2.7% among films, against a bar of 2% and 22% for predicting no change", "least_change_taken_as_resolved": "4%"}, "mean coordination number": {"bar": "missed, with an error in a change of 13% (15% among films), against a bar of 10% and 69% for predicting no change", "least_change_taken_as_resolved": "17%"}}}, "density_g_per_cm3": {"mean": 3.73, "standard_error": 0.055, "cells": 6}, "youngs_modulus_gpa": {"mean": 128.056, "standard_error": 5.023, "cells": 6}, "refractive_index": {"mean": 1.717, "standard_error": 0.012, "cells": 4}, "static_dielectric_constant": {"mean": 9.781, "standard_error": 0.672, "cells": 4}, "tauc_gap_ev": {"mean": 5.841, "standard_error": 0.078, "cells": 4}, "mean_coordination": {"mean": 4.921, "standard_error": 0.068, "cells": 6}, "mean_bond_length_angstrom": {"mean": 1.996, "standard_error": 0.01, "cells": 6}, "formation_energy_ev_per_atom": {"mean": -3.298, "standard_error": 0.007, "cells": 6}, "reuss_lower_bound_on_youngs_modulus_gpa": 123.088, "neighbours": {"Al": {"O": {"number": 4.422, "median_distance_angstrom": 1.794}}, "Ba": {"O": {"number": 8.333, "median_distance_angstrom": 2.814}}, "La": {"O": {"number": 7.458, "median_distance_angstrom": 2.558}}, "O": {"Al": {"number": 2.548, "median_distance_angstrom": 1.794}, "Ba": {"number": 0.282, "median_distance_angstrom": 2.814}, "La": {"number": 0.506, "median_distance_angstrom": 2.558}}}, "spectrum": {"note": "Near and below the gap it includes the defect states that so fast a quench leaves.", "photon_energy_ev": [4.8, 5.3, 5.8, 6.3, 6.8, 7.3, 7.8, 8.3, 8.8], "epsilon_2": [0.0, 0.003, 0.038, 0.118, 0.311, 0.621, 1.107, 1.607, 2.06]}, "notes_on_the_results": {"remarks": ["HSE06's highest filled and lowest empty levels at Γ, which may be a defect's, lie 5.23, 5.44, 5.43, 5.55 eV apart in the cells. It puts the six levels on each side of the gap 1.17 eV further apart, on average, than r²SCAN+U does.", "Tauc's line is fitted to the cells' mean r²SCAN+U spectrum of independent electrons, raised by that much, where α is 30,000 to 200,000 cm⁻¹. α first reaches 10,000 cm⁻¹ at 6.10 eV and 100,000 cm⁻¹ at 7.25 eV.", "The cells' own indices are 1.695, 1.735, 1.697, 1.740, and those cells' mean density is 3.691 g/cm³."]}, "run_times": ["melt and quench on the learned potential PET-MAD-S 1.6 (with VASP's single points, to correct its pressure), 6 runs (99 atoms): 3,097 to 8,888 s each on 4 vCPUs (AMD EPYC, Intel Xeon).", "r²SCAN+rVV10 relaxation in VASP, 6 runs (99 atoms): 203 to 1,528 s each on 16 vCPUs (AMD EPYC, Intel Xeon).", "r²SCAN response to a field in VASP, 4 runs (99 atoms): 711 to 1,739 s each on 16 vCPUs (AMD EPYC, Intel Xeon).", "r²SCAN+rVV10 force constants in VASP, 4 runs (99 atoms): 589 to 1,052 s each on 16 vCPUs (AMD EPYC, Intel Xeon).", "r²SCAN+rVV10 elastic constants in VASP, 6 runs (99 atoms): 736 to 960 s each on 16 vCPUs (AMD EPYC, Intel Xeon).", "HSE06 levels in VASP, 4 runs (99 atoms): 118 to 261 s each on 16 vCPUs (AMD EPYC, Intel Xeon).", "r²SCAN+U levels in VASP, 4 runs (99 atoms): 113 to 186 s each on 4 vCPUs (AMD EPYC, Intel Xeon).", "r²SCAN+U optical spectrum in VASP, 4 runs (99 atoms): 557 to 835 s each on 16 vCPUs (AMD EPYC)."]}